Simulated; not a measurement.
{"formula": "Li2BaGeTe4", "space_group": "I-42m", "property": "orbital make-up of the electronic states", "method": {"name": "r²SCAN+rVV10, with Löwdin's projections of the states", "program": "our DFT code", "known_error": "In our tests on 61 crystals, our DFT code and VASP agreed within 0.05 eV on a centre and 1 point on a share nine times in ten, but another choice of orbitals often changes a share by 10 to 60% of itself, and typically moves a centre by 0.1 eV, or by 0.3 for an early metal's d and 0.7 for a metal's p."}, "notes": ["Our DFT code projects the states on free atoms' orbitals, made orthogonal by Löwdin's method, and our own script averages over energy, so counts and shares are approximate.", "A shell's centre is the mean energy of the middle 80% of its filled states, over all its element's atoms, and its marks are the means around their 10% and 90% points. Its count includes its share of the bonds, so a formally empty shell has one too.", "Energies are from the valence-band top, and states are counted down to −17 eV. A shell may have gaps between its marks, so its centre is a mean and needn't be a level. Weight in a distant band can pull a mark far out, and the centre too.", "The shares of the highest filled and the lowest empty state are means over any states that are degenerate with them. Those within 0.3 eV can differ, since a flatter band nearby can outweigh that state.", "The rest of the states lies in shells that aren't named, such as most elements' outer s, or in no orbital, as between the atoms. Most metals' empty p shells aren't projected on, so their neighbours' counts and shares take in part of that weight.", "The empty d shell of Ba is projected on for the shares, and not for the counts.", "The d shell of Ba is wide enough to take in part of the neighbours' states, so its weight in the filled states can be too high.", "These states are calculated without spin–orbit coupling, which would split Ba 5p and Te 5p."], "caution": "The crystal's structure or ground state is in some doubt; see the notes after the results.", "values": {"filled_shells": {"Ba 5p": {"electrons_per_atom": 6.0, "centre_eV": -13.2, "lower_mark_eV": -13.3, "upper_mark_eV": -12.7}, "Ge 4s": {"electrons_per_atom": 1.4, "centre_eV": -9.26, "lower_mark_eV": -12.1, "upper_mark_eV": -6.9}, "Ge 4p": {"electrons_per_atom": 2.5, "centre_eV": null, "lower_mark_eV": null, "upper_mark_eV": -2.2}, "Te 5s": {"electrons_per_atom": 1.8, "centre_eV": -10.51, "lower_mark_eV": -12.0, "upper_mark_eV": -7.4}, "Te 5p": {"electrons_per_atom": 4.8, "centre_eV": -1.9, "lower_mark_eV": -4.1, "upper_mark_eV": -0.7}}, "shares_within_0.3_eV_of_the_valence_band_top_percent": {"Te 5p": 97, "Ge 4p": 1, "the rest": 2}, "shares_within_0.3_eV_of_the_conduction_band_bottom_percent": {"Te 5p": 48, "Ge 4s": 28, "Ba 5d": 17, "Ge 4p": 1, "the rest": 6}, "shares_of_the_highest_filled_state_percent": {"Te 5p": 99, "the rest": 1}, "shares_of_the_lowest_empty_state_percent": {"Te 5p": 46, "Ge 4s": 29, "Ba 5d": 19, "the rest": 5}}, "structure": {"cell": {"a": 7.581, "c": 8.82}, "sites": [["Li", "4d", 0, 0.5, 0.25], ["Ba", "2a", 0, 0, 0], ["Ge", "2b", 0, 0, 0.5], ["Te", "8i", 0.1981, 0.1981, 0.3332]], "relaxed_in": "r²SCAN+rVV10", "starting_structure": "a calculated one, made by putting other elements into a structure from the Materials Project or the Crystallography Open Database and relaxing it with the learned potential PET-OMat"}, "ground_state": {"method": "r²SCAN+rVV10", "program": "our DFT code", "energy_above_hull_meV_per_atom": 0, "magnetic_order": "none"}, "notes_on_the_results": {"notes": ["Part of Ge 4p lies far down, among the s bands, which pull its lower mark down to −10.6 eV, and can pull its centre too, which comes out at −4.69 eV, so neither is given as a value.", "The highest energy at which Ba 5p holds most of the states is −13.10 eV, and the next band begins 0.75 eV above that.", "The remaining notes are on the crystal's structure and ground state.", "In r²SCAN+rVV10, a gap as narrow as this crystal's is often half the real one, or less."]}, "run_times": {"this_property": ["Our DFT code, r²SCAN+rVV10 single point with density of states, 2 runs (8 atoms, 6×6×6 k-mesh, 11×11×11 k-mesh for the density of states): 17 to 37 s each on 16 vCPUs.", "Of these, the runs added for the analysis of the shells (methods run: r²SCAN+rVV10) used 9.9 vCPU-minutes.", "Of these, the runs added for the analysis of the band edges (methods run: r²SCAN+rVV10) used 4.5 vCPU-minutes.", "A calculation may also rest on runs that weren't added for it."]}}